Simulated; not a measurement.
{"material": "amorphous Ga₂₇Te₅₉Se₁₄", "family": "selector and phase-change alloys", "design": {"base": "Te", "second": "Ga", "second_percent": 27, "third": "Se", "third_percent": 14, "fourth": null, "fourth_percent": 0}, "nominal_atomic_percent": {"Ga": 27.0, "Se": 14.0, "Te": 59.0}, "method": "One cell of this glass, which learned potentials quenched from the melt and DFT then relaxed. One cell's values scatter about the glass's. The melts were cooled under a load, which was chosen to bring six trial glasses near their measured densities. So fast a quench leaves more disorder than a real glass has, and the composition may really crystallise or unmix. VASP then calculated the cells in r²SCAN+rVV10 at one k-point, without spin. A cell counts as relaxed if no force is over 0.15 eV/Å. A learned potential proposes how the ions follow a strain or a field, and directions in which it slides are pinned. That can leave one cell's modulus a fifth too high. The moduli are Voigt's averages, an upper bound. Neighbours are counted within 0.4 Å of the sum of their covalent radii but not across four-membered rings, and their means are over the atoms. The mean bond length averages each kind of bond's median. The formation energy is from the elements' crystals and molecules, whose runs had their own cutoff and k-meshes, with no correction. The electrons' responses are plain r²SCAN's. The spectrum is of independent electrons on a finer mesh, with the empty bands raised by HSE06's shift. Tauc's line is fitted where α is 100,000 to 400,000 per cm. The index is at 1550 nm, from that spectrum alone. The index leaves out the defects' absorption, below the Tauc gap or under 0.25 eV in r²SCAN. A nearly gapless cell's index can be a fifth from the others'.", "check_against_measurements": {"summary": "Against measurements on chalcogenide films and glasses, this method's mean error, and its root-mean-square error in a change, were: density 3% low and 4% (32 cases, and 1 with no value); Young's modulus 14% low and 20% (32 cases); index 7% high and 11% (18 cases); dielectric constant κ 4% high and 24% (8 cases, and 2 with no value); Tauc gap 22% low and 29% (27 cases). Over amorphous materials of all sorts, they were 1% high and 2% for 50 bond lengths, and 1% high and 13% for 53 coordination numbers. Between like materials the Tauc gap did no better than predicting no change. There were too few cases to judge dielectric constant κ. No formation energy or thermal conductivity was compared.", "properties": {"density": {"bar": "met", "least_change_taken_as_resolved": "10%"}, "Young's modulus": {"bar": "missed, with an error in a change of 20%, against a bar of 13% and 44% for predicting no change", "least_change_taken_as_resolved": "22%"}, "refractive index": {"bar": "missed, with an error in a change of 11%, against a bar of 3.5% and 22% for predicting no change", "least_change_taken_as_resolved": "13%"}, "mean bond length": {"bar": "missed, with an error in a change of 2.7% among films, against a bar of 2% and 22% for predicting no change", "least_change_taken_as_resolved": "4%"}, "mean coordination number": {"bar": "missed, with an error in a change of 13% (15% among films), against a bar of 10% and 69% for predicting no change", "least_change_taken_as_resolved": "17%"}}, "failed": {"Tauc gap, between like materials": "an error in a change of 29%, against a bar of 9% and 24% for predicting no change"}}, "atoms_in_the_cell": {"Ga": 26, "Se": 14, "Te": 58}, "density_g_per_cm3": 5.297, "youngs_modulus_gpa": 26.77, "mean_coordination": 2.837, "mean_bond_length_angstrom": 2.638, "formation_energy_ev_per_atom": -0.23, "static_dielectric_constant": 22.571, "refractive_index": 3.555, "tauc_gap_ev": 1.116, "bulk_modulus_gpa": 19.638, "shear_modulus_gpa": 10.516, "electronic_dielectric_constant": 14.163, "hse06_gap_between_levels_at_gamma_ev": 0.679, "failures": [], "structure_from_the_learned_potential": {"cubic_cell_side_angstrom": 14.782, "positions_angstrom": {"Ga": [[3.56, 1.16, 8.011], [9.819, 11.299, 11.897], [13.137, 8.046, 9.308], [10.645, 4.472, 1.111], [0.682, 3.658, 4.521], [5.31, 9.086, 7.594], [9.642, 1.6, 7.97], [0.303, 14.402, 6.501], [3.486, 12.087, 5.83], [13.245, 6.883, 5.889], [7.611, 6.019, 2.586], [6.185, 12.875, 13.794], [7.323, 7.722, 11.001], [9.262, 12.75, 8.006], [9.295, 6.878, 14.119], [12.383, 2.777, 5.607], [13.573, 3.493, 13.732], [11.397, 13.725, 5.912], [8.198, 14.676, 10.814], [4.693, 1.088, 11.99], [6.272, 8.813, 14.551], [2.416, 13.156, 13.212], [3.049, 7.959, 2.184], [0.128, 1.961, 9.947], [6.654, 3.412, 9.585], [4.296, 4.925, 3.969]], "Se": [[7.245, 13.695, 8.882], [9.469, 7.949, 12.024], [10.245, 13.713, 11.592], [13.248, 4.734, 4.407], [11.09, 14.426, 8.272], [14.69, 7.061, 7.792], [8.151, 7.994, 1.182], [8.754, 2.238, 10.168], [9.634, 12.119, 5.753], [3.643, 5.653, 1.778], [4.634, 9.642, 1.348], [14.577, 1.997, 6.209], [2.714, 14.522, 6.127], [6.876, 0.245, 12.84]], "Te": [[0.8, 11.868, 14.732], [2.565, 9.347, 13.788], [6.117, 12.338, 5.603], [13.665, 12.54, 5.469], [2.391, 5.214, 5.686], [11.328, 8.558, 2.823], [2.088, 3.13, 8.855], [10.797, 6.928, 9.12], [0.721, 8.345, 0.865], [1.138, 14.677, 3.035], [0.39, 4.997, 0.39], [5.371, 7.368, 12.615], [2.412, 5.12, 13.309], [9.818, 5.026, 3.446], [6.25, 9.299, 5.178], [14.346, 1.388, 12.445], [5.121, 13.66, 1.38], [11.162, 3.733, 7.709], [2.309, 8.565, 4.654], [4.385, 11.652, 12.342], [2.259, 11.252, 3.727], [4.636, 6.686, 8.434], [14.05, 8.463, 3.934], [5.679, 2.574, 7.278], [6.378, 6.306, 4.858], [5.923, 1.929, 1.279], [8.765, 4.268, 13.985], [12.269, 2.436, 1.031], [5.082, 2.377, 3.861], [1.783, 12.961, 10.484], [1.36, 9.486, 11.23], [8.019, 10.99, 13.925], [12.362, 10.627, 12.28], [6.781, 10.002, 9.732], [1.539, 2.548, 2.287], [12.825, 10.705, 9.524], [12.029, 10.608, 1.11], [11.023, 0.611, 13.804], [11.97, 5.053, 12.373], [9.342, 14.304, 0.913], [7.14, 12.57, 3.023], [11.842, 6.64, 0.035], [10.784, 7.56, 6.44], [10.754, 1.081, 4.42], [4.259, 14.212, 9.873], [6.327, 4.779, 0.623], [3.302, 10.695, 7.993], [7.281, 5.994, 8.902], [5.189, 3.59, 11.672], [9.586, 10.446, 9.334], [14.186, 7.544, 11.798], [11.13, 12.868, 2.416], [1.075, 5.434, 10.918], [14.318, 14.179, 0.879], [8.207, 1.53, 5.826], [2.993, 0.751, 13.909], [14.451, 14.244, 9.171], [12.447, 2.743, 10.098]]}}, "structure_relaxed_by_dft": {"cubic_cell_side_angstrom": 14.789, "positions_angstrom": {"Ga": [[3.62, 1.003, 8.1], [9.873, 11.295, 11.897], [13.067, 7.986, 9.232], [10.594, 4.463, 1.08], [0.769, 3.675, 4.72], [5.341, 9.116, 7.604], [9.602, 1.611, 7.881], [0.319, 14.424, 6.709], [3.463, 12.06, 5.808], [13.239, 6.824, 5.819], [7.635, 6.065, 2.577], [6.191, 12.836, 13.819], [7.436, 7.729, 10.985], [9.282, 12.767, 7.951], [9.313, 6.93, 14.146], [12.432, 2.714, 5.517], [13.602, 3.556, 13.672], [11.356, 13.792, 5.814], [8.22, 14.659, 10.773], [4.72, 1.007, 12.006], [6.36, 8.836, 14.602], [2.372, 13.142, 13.344], [3.105, 8.055, 2.201], [0.16, 2.049, 9.918], [6.633, 3.36, 9.562], [4.28, 5.171, 4.066]], "Se": [[7.255, 13.723, 8.821], [9.55, 8.015, 12.061], [10.289, 13.716, 11.538], [13.351, 4.643, 4.293], [11.08, 14.466, 8.175], [14.647, 6.953, 7.768], [8.247, 8.062, 1.224], [8.757, 2.226, 10.115], [9.713, 12.064, 5.726], [3.6, 5.689, 1.832], [4.728, 9.658, 1.37], [14.594, 2.039, 6.379], [2.698, 14.491, 6.194], [6.903, 0.179, 12.819]], "Te": [[0.596, 12.067, 0.043], [2.616, 8.85, 13.677], [6.107, 12.345, 5.556], [13.711, 12.715, 5.358], [2.436, 5.278, 5.835], [11.321, 8.577, 2.847], [2.257, 3.05, 8.899], [10.725, 6.92, 9.067], [0.749, 8.486, 0.875], [0.437, 0.062, 3.291], [0.433, 5.011, 0.364], [5.53, 7.32, 12.662], [2.406, 5.317, 13.302], [9.739, 4.873, 3.421], [6.331, 9.379, 5.211], [14.504, 1.503, 12.429], [5.154, 13.682, 1.385], [11.168, 3.721, 7.583], [2.347, 8.6, 4.672], [4.285, 11.536, 12.539], [2.199, 11.249, 3.715], [4.671, 6.73, 8.492], [14.046, 8.48, 3.918], [5.666, 2.474, 7.244], [6.462, 6.305, 4.907], [6.018, 1.971, 1.432], [8.674, 4.333, 13.974], [12.266, 2.467, 0.919], [4.614, 2.379, 3.756], [1.752, 12.921, 10.6], [1.307, 9.382, 11.283], [8.074, 11.008, 13.978], [12.453, 10.679, 12.227], [6.799, 10.03, 9.771], [1.872, 2.438, 2.6], [12.896, 10.655, 9.466], [12.036, 10.575, 1.067], [11.048, 0.624, 13.671], [11.932, 5.106, 12.409], [9.334, 14.343, 0.759], [7.194, 12.531, 2.989], [11.849, 6.646, 0.096], [10.768, 7.487, 6.377], [10.747, 1.093, 4.286], [4.272, 14.042, 9.973], [6.246, 4.843, 0.654], [3.276, 10.657, 7.984], [7.305, 5.956, 8.907], [5.191, 3.516, 11.672], [9.58, 10.48, 9.331], [14.026, 7.456, 11.79], [11.086, 12.86, 2.298], [1.032, 5.457, 10.91], [14.282, 14.444, 0.776], [8.15, 1.553, 5.737], [3.13, 0.691, 14.036], [14.434, 14.271, 9.3], [12.477, 2.823, 9.962]]}}, "run_times": ["melt and quench on a learned NEP in LAMMPS, and an anneal on PET-MAD-S 1.6, 6 runs (98 to 102 atoms): 971 to 1,168 s each on 4 vCPUs (AMD EPYC).", "r²SCAN+rVV10 relaxation in VASP, 6 runs (98 to 102 atoms): 733 to 1,400 s each on 16 vCPUs (AMD EPYC, Intel Xeon).", "r²SCAN response to a field in VASP, 2 runs (98 to 102 atoms): 4,191 to 6,660 s each on 16 vCPUs (AMD EPYC).", "r²SCAN+rVV10 force constants in VASP, 2 runs (98 to 102 atoms): 521 to 716 s each on 16 vCPUs (AMD EPYC, Intel Xeon).", "r²SCAN+rVV10 elastic constants in VASP, 6 runs (98 to 102 atoms): 864 to 1,448 s each on 16 vCPUs (AMD EPYC).", "HSE06 levels in VASP, 4 runs (98 to 102 atoms): 185 to 318 s each on 16 vCPUs (AMD EPYC, Intel Xeon).", "r²SCAN optical spectrum in VASP, 4 runs (98 to 102 atoms): 451 to 856 s each on 16 vCPUs (AMD EPYC, Intel Xeon).", "r²SCAN response to a field in VASP, with no result, 2 runs: 80 to 121 s each on 16 vCPUs (AMD EPYC, Intel Xeon)."]}